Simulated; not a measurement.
{"step": "CH3CH2CH2* → CH3CH2CH* + H*", "face": "TiSi(210)", "about": "Part of a network of reactions for the thermal atomic layer deposition of TiSi on itself. The slab was cut from the crystal at rev-vdW-DF2's lattice (a = 6.520, b = 3.632, c = 4.994 Å), and is 8.2 Å thick, with its lowest 56% of atoms held and Si outermost. In rev-vdW-DF2 it had the lowest surface energy of 38 endings of 9 low-index faces that aren't polar, each in its smallest cell, at chemical potentials midway between those of the film's equilibria with its two neighbouring solids. In rev-vdW-DF2's tests of this slab with Cl, CO and an adatom, a finer k-mesh than the energies' moved an energy of adsorption by up to 0.005 eV (0.3%), a wider cell (where the site was the same) by 0.006 eV (0.4%), and more held layers by 0.03 eV (1.6%), where the percentages are of those energies' mean size.", "method": "Plane-wave PAW DFT in our DFT code. rev-vdW-DF2 made the structures and vibrations, from starts that learned potentials proposed, and r²SCAN+rVV10, optB88-vdW and RPBE are single points on those structures. optB88-vdW is close kin to rev-vdW-DF2, so their agreement shows little, and RPBE has no dispersion, so it binds large fragments too weakly. A star marks what is adsorbed. Each fragment is alone in its cell on a clean face, where a film that grows is crowded and rough. Energies are electronic, with no zero-point energy unless they say so. The slab is Ti32Si32, with its lowest 36 atoms held, in a cell of 0.97 nm² by 25 Å, with a dipole correction. Its k-mesh is 2×2 shifted for structures and 3×3 shifted for energies, which are extrapolated from a Gaussian smearing of 0.2 eV. Each energy had a search for lower electronic states. rev-vdW-DF2's also tested for a magnet, and the other methods have spin only where it found one. Wavenumbers are with the slab held still, so by the reduced mass the stretch of a bond to one of its atoms is too low, by up to about half where that atom is much the lighter. Reactants and products are each at their lowest found, and apart, from runs that aren't among those timed here. Atoms count as bonded within 1.22 times the sum of their covalent radii plus 0.1 Å, and hollows of different stacking aren't told apart.", "search": "The learned potential PET-MAD began 18 scans and 40 guesses with the bonds half made, and refined the lowest, which it also tried at 24 other places. Another learned potential climbed from 32 copies of the lowest tops. DFT tried 3 of the lowest paths, and a lower one may exist. Moves between sites and conformers are taken to be faster than the step. One calculator jumped between all these structures, which is the likely cause of any warning on its trajectory's energy.", "known_errors": ["Against 15 barriers of small molecules on Ru, Rh, Ir and NiAl, derived from measurements (three are those of functionals that match molecular beams, one of them RPBE), the mean absolute error was 0.41 eV (46% of the mean size) in rev-vdW-DF2, 0.50 (55%) in r²SCAN+rVV10, 0.35 (39%) in optB88-vdW and 0.16 (18%) in RPBE. On average rev-vdW-DF2 put the 7 from the gas 0.56 eV (77%) too low, the 5 splittings on the surface 0.29 eV (31%) too low and the 3 recombinations 0.28 eV (22%) too high. In rev-vdW-DF2, 29 differences between them of over 0.2 eV (0.87 on average) were 58% off, and 86% had the right sign. So rev-vdW-DF2 missed our pass mark (0.2 eV and 25%, with differences under 50% off and 85% right in sign). RPBE met it. Trends between faces are barely tested. No measured case had a halogen, a precursor or a large ligand, or was on Mo or a silicide.", "A random 162 steps were searched again on PET-MAD alone, about three times as hard and from another seed. In rev-vdW-DF2 its top was over 0.1 eV lower (about 14% of a typical barrier) in 24, and that much higher in 11. Only 10 of the lower ones were converged saddles that lead to the products, and those were at most 0.5 eV lower.", "As a test of the program alone, VASP made r²SCAN+rVV10 single points on the same structures for 1099 steps of smaller fragments without spin. Its barriers differed from our DFT code's by a mean 0.004 eV (0.6% of their mean size), and by at most 0.03."], "outcome": "The top is a saddle that was converged on DFT's forces, with a negative curvature along its mode. DFT relaxations from its two sides gave the structures before and after it. Those could stop at 0.05 eV/Å, so either may be a shelf and no true minimum.", "top_above_the_reactants_eV": {"rev-vdW-DF2": 0.68, "r²SCAN+rVV10": 0.7, "optB88-vdW": 0.72, "RPBE": 0.73, "range": "0.05 eV, 7% of their mean size (0.04 eV without RPBE)"}, "reaction_energy_eV": {"rev-vdW-DF2": -0.25, "r²SCAN+rVV10": -0.25, "optB88-vdW": -0.23, "RPBE": -0.1, "range": "0.15 eV, 72% of their mean size (0.02 eV without RPBE)", "signs": "agree"}, "rates": {"about": "By transition-state theory, at kT/h over the highest in free energy of the top and the two sides, with no tunnelling, diffusion or count of equivalent paths. Where two fragments meet, a constant is per site, and is to be multiplied by both coverages. The adsorbate's atoms vibrate harmonically on a rigid slab, with imaginary modes and those under 50 cm⁻¹ raised to that, which understates the entropy of what is loosely bound.", "°C": [200, 300, 400], "forward": {"rev-vdW-DF2_zero_point_change_to_the_top_eV": -0.15, "rev-vdW-DF2_prefactor_over_the_top_at_300_°C_per_s": "4.7e+12", "log10_rate_constant_per_s": {"rev-vdW-DF2": [7.1, 8.1, 8.8], "r²SCAN+rVV10": [6.8, 7.9, 8.6], "optB88-vdW": [6.6, 7.7, 8.5], "RPBE": [6.5, 7.6, 8.4], "range": [0.6, 0.5, 0.4], "range_without_RPBE": [0.5, 0.4, 0.3]}}, "backward": {"rev-vdW-DF2_zero_point_change_to_the_top_eV": -0.01, "rev-vdW-DF2_prefactor_over_the_top_at_300_°C_per_s": "1.4e+13", "log10_rate_constant_per_s": {"rev-vdW-DF2": [3.3, 5.1, 6.3], "r²SCAN+rVV10": [3.1, 4.9, 6.2], "optB88-vdW": [3.1, 4.9, 6.2], "RPBE": [4.4, 6.0, 7.1], "range": [1.3, 1.1, 0.9], "range_without_RPBE": [0.2, 0.2, 0.1]}}}, "in_rev-vdW-DF2": {"apart": {"CH3CH2CH2*": "C to 1 Si and 2 Ti; H to 1 Ti (×2); C to 1 Ti", "CH3CH2CH*": "C to 1 Si and 2 Ti; H to 1 Ti (×2); C to 1 Ti", "H*": "H to 1 Si and 2 Ti"}, "along_the_path": {"before": {"eV_against_the_top_on_the_structures_mesh": -0.65, "parting_C1–H2_Å": 1.13, "bonded": "C to 1 Si and 2 Ti; H to 1 Ti (×2); C to 1 Ti"}, "top": {"eV_against_the_top_on_the_structures_mesh": 0.0, "parting_C1–H2_Å": 1.62, "bonded": "C to 1 Si and 2 Ti; H to 1 Si and 2 Ti; C to 1 Ti; H to 1 Ti"}, "after": {"eV_against_the_top_on_the_structures_mesh": -0.05, "parting_C1–H2_Å": 1.98, "bonded": "C to 1 Si and 2 Ti; H to 1 Si and 2 Ti; C to 1 Ti; H to 1 Ti"}}, "at_the_top": {"bonds_to_the_slab_Å": {"C1–Si(s)": [1.88], "C1–Ti(s)": [2.3, 2.51], "H2–Si(s)": [1.8], "H2–Ti(s)": [1.92, 1.93], "C4–Ti(s)": [2.57], "H5–Ti(s)": [2.06]}, "own_bonds_Å": {"C1–C4": 1.52, "C4–H5": 1.14, "C4–C7": 1.53}, "bader_charge_e": -1.28, "bader_charges_e": {"C1": -1.01, "C4": 0.02, "C7": 0.04}, "work_function_eV": {"clean": 4.59, "with_it": 3.94}, "d_band_centre_of_the_bonded_atoms_when_clean_eV": 1.05, "largest_move_of_a_slab_atom_Å": 0.25, "wavenumbers_cm-1": "605i 65 104 146 210 244 357 461 559 727 746 889 985 1028 1053 1095 1141 1271 1282 1316 1358 1433 1438 1488 2506 2836 2939 2947 3009 3016", "structure_Å": "C1 0.00 0.00 1.13; H2 -1.37 0.33 0.33; H3 0.08 1.05 1.48; C4 -0.66 -0.92 2.15; H5 -1.16 -1.83 1.68; H6 -1.50 -0.40 2.63; C7 0.31 -1.49 3.18; H8 1.12 -2.04 2.69; H9 -0.21 -2.17 3.87; H10 0.76 -0.67 3.77; Ti(s) -0.43 1.53 -0.82; Ti(s) -1.02 -1.45 -0.34; Si(s) 1.44 -0.61 0.08; Si(s) -2.77 0.37 -0.80"}}, "run_times": ["a search for a fragment's poses with the learned potential PET-MAD (74 atoms): 451 s on 16 vCPUs (AMD EPYC).", "a search for a step's saddles with the learned potential PET-MAD (74 atoms): 682 s on 16 vCPUs (AMD EPYC).", "rev-vdW-DF2 search for a saddle and its ends in our DFT code, with the learned potential PET-MAD choosing the steps (74 atoms): 530 s on 16 vCPUs (AMD EPYC).", "rev-vdW-DF2 relaxation of a slab in our DFT code (64 atoms): 52 s on 16 vCPUs (Intel Xeon).", "rev-vdW-DF2 single point on a slab in our DFT code, with a search for lower electronic states, 3 runs (64 to 74 atoms): 60 to 241 s each on 16 vCPUs (AMD EPYC, Intel Xeon).", "r²SCAN+rVV10 single point on a slab in our DFT code, with a search for lower electronic states, 2 runs (64 to 74 atoms): 147 to 346 s each on 16 vCPUs (Intel Xeon).", "optB88-vdW single point on a slab in our DFT code, with a search for lower electronic states, 2 runs (64 to 74 atoms): 72 to 85 s each on 16 vCPUs (Intel Xeon).", "RPBE single point on a slab in our DFT code, with a search for lower electronic states, 2 runs (64 to 74 atoms): 28 to 32 s each on 16 vCPUs (AMD EPYC, Intel Xeon).", "searches for saddles and their ends with a learned potential, and not DFT (74 atoms): 15 s on one shared H100.", "rev-vdW-DF2 force constants of an adsorbate by finite differences in our DFT code, 2 runs (74 atoms): 447 to 581 s each on 16 vCPUs (AMD EPYC, Intel Xeon)."]}